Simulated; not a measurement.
{"formula": "TiVF6", "space_group": "R-3", "property": "lattice thermal conductivity", "of": {"temperature_K": 300}, "method": {"name": "the phonons' Boltzmann equation with three-phonon, four-phonon and isotope scattering but none by spins, and wave-like tunnelling between branches, on forces from r²SCAN+U", "program": "The DFT code, phono3py 4.13 and FourPhonon 1.3, with our own scripts for the force constants", "known_error": "In our test of r²SCAN near 300 K on 44 crystals that are bonded in three dimensions, it lay typically 13% above single crystals' measured values and 50% above polycrystals', and one in ten was off by a factor of 2. None of those was a metal or a magnet, or held hydrogen."}, "notes": ["The crystal is taken as perfectly ordered, and any mixing of its elements on one kind of site, as in a solid solution, would usually lower the conductivity, and greatly if their masses differ widely.", "The conductivity is a mean over directions, for the perfect lattice as it is at 0 K, whether or not that survives to this temperature.", "The force constants were fitted to the forces in 170 randomly displaced supercells, with Born charges found by perturbation theory with PBEsol+U, on the crystal as relaxed in that, with a U of 2.4 eV on V.", "The forces are those of the ferromagnetic state that was calculated, at 0 K. Heat that the spins carry is left out, and so is their scattering of phonons. That scattering would lower the lattice's part, above all where the spins are disordered. In our test at 300 K, MnF₂, MnO and MnTe, and NiO and Fe₂O₃ with a U, came out at 0.7 to 1.4 times their measured conductivities, but Cr₂O₃ at 3.4 times.", "The strongest bonds set the cubic forces' share, which says little of a loosely held atom.", "The carriers' medians are weighted by the heat that each mode carries, and that of the free path needn't be the product of the other two. These medians follow whichever modes still carry the heat, so more scattering can raise them.", "Branches are counted from the lowest at each wavevector.", "The phonons' mesh has 1,089 wavevectors, and a listed mode's share of the heat is that of all its equivalent wavevectors together. The modes nearest Γ also stand for the longer waves that the mesh misses, so their shares, and those of the lowest frequencies, depend on the mesh.", "Tunnelling between branches is in the conductivity, and is left out of the shares of the heat and of the medians.", "The heat capacity and the diffusivity too are the vibrations' alone.", "Wavevectors q are in the reciprocal axes of the conventional cell.", "The remaining notes are on the crystal's structure and ground state.", "In our tests on five chlorides and bromides, the gap in r²SCAN with a U was up to 1.5 eV too narrow. We have tested no fluoride, whose gap may be several eV too narrow.", "r²SCAN+U can choose the wrong magnetic order, or give one to a crystal that really has none."], "structure": {"cell": {"a": 5.308, "c": 13.62}, "sites": [["Ti", "3a", 0, 0, 0], ["V", "3b", 0, 0, 0.5], ["F", "18f", 0.0127, 0.421, 0.7468]], "relaxed_in": "r²SCAN+U (U = 1.4 eV on Ti and 1 eV on V)", "starting_structure": "a calculated one from the Alexandria database"}, "values": {"conductivity_W_per_m_K": 6.4, "conductivity_by_axis_W_per_m_K": {"a": 5.6, "b": 5.6, "c": 7.9}, "isotopically_pure_conductivity_W_per_m_K": 6.4, "conductivity_in_100_nm_grains_W_per_m_K": 5.5, "conductivity_by_axis_within_one_100_nm_grain_W_per_m_K": {"a": 5.0, "b": 5.0, "c": 6.5}, "frequency_below_which_heat_is_carried_in_100_nm_grains_cm-1": {"50%": 99, "90%": 333}, "percent_of_heat_by_the_lowest_three_branches_in_100_nm_grains": 59, "lattice_thermal_diffusivity_mm2_per_s": 2.6, "isochoric_heat_capacity_MJ_per_m3_K": 2.47, "heat_carriers": {"median_free_path_nm": 8.9, "median_speed_km_per_s": 2.9, "median_lifetime_ps": 3.3, "percent_of_heat_capacity_that_carries_half_the_heat": 5.3}, "frequency_below_which_heat_is_carried_cm-1": {"50%": 90, "90%": 328}, "percent_of_heat_by_frequency_cm-1": {"0 to 50": 24, "50 to 100": 33, "100 to 150": 15, "150 to 200": 5, "200 to 250": 4, "250 to 300": 6, "300 to 350": 8, "350 to 400": 5, "over 400": 1}, "percent_of_heat_by_branch": {"1": 29, "2": 23, "3": 12, "4": 4, "5": 3, "6": 1, "7 to 24": 27}, "modes_that_carry_the_most_heat": [{"branch": 2, "at": "q = (1/11, 0, 0)", "equivalent_wavevectors": 6, "frequency_cm-1": 23, "speed_km_per_s": 4.0, "lifetime_ps": 28, "percent_of_heat": 2.6}, {"branch": 2, "at": "q = (0, 1/11, 1/3)", "equivalent_wavevectors": 6, "frequency_cm-1": 31, "speed_km_per_s": 4.0, "lifetime_ps": 26, "percent_of_heat": 2.5}, {"branch": 1, "at": "q = (1/11, 0, 0)", "equivalent_wavevectors": 6, "frequency_cm-1": 18, "speed_km_per_s": 3.4, "lifetime_ps": 25, "percent_of_heat": 1.7}, {"branch": 1, "at": "q = (0, 1/11, 1/3)", "equivalent_wavevectors": 6, "frequency_cm-1": 27, "speed_km_per_s": 3.2, "lifetime_ps": 25, "percent_of_heat": 1.6}, {"branch": 1, "at": "q = (1/11, 0, 1/3)", "equivalent_wavevectors": 6, "frequency_cm-1": 24, "speed_km_per_s": 2.4, "lifetime_ps": 40, "percent_of_heat": 1.3}, {"branch": 3, "at": "q = (1/11, 0, 0)", "equivalent_wavevectors": 6, "frequency_cm-1": 31, "speed_km_per_s": 5.1, "lifetime_ps": 8.4, "percent_of_heat": 1.2}, {"branch": 3, "at": "q = (0, 0, 1/3)", "equivalent_wavevectors": 2, "frequency_cm-1": 38, "speed_km_per_s": 4.6, "lifetime_ps": 17, "percent_of_heat": 1.0}, {"branch": 2, "at": "q = (1/11, 1/11, 1/3)", "equivalent_wavevectors": 6, "frequency_cm-1": 40, "speed_km_per_s": 4.0, "lifetime_ps": 10, "percent_of_heat": 0.8}], "heat_capacity_weighted_anharmonic_linewidth_percent_of_frequency": 2.1, "cubic_forces_at_classical_thermal_displacements_percent_of_harmonic": 21, "four_phonon_percent_of_heat_carrying_phonons_scattering": 14, "tunnelling_percent_of_conductivity": 6}, "ground_state": {"method": "r²SCAN+U", "program": "dft", "energy_above_hull_meV_per_atom": 0, "magnetic_order": "ferromagnetic"}, "notes_on_the_results": {"notes": ["The conductivity would be 18% higher without four-phonon scattering, and 4% lower in the relaxation-time approximation.", "Our own correction for the longest sound waves, which phono3py's mesh samples poorly, gives 6% of the conductivity.", "The grains' walls are taken to scatter every phonon. The conductivity in grains includes 0.41 W/(m K) of tunnelling, which was calculated again with the walls' scattering added to the modes' widths. The values by axis within one grain include tunnelling.", "Tunnelling isn't calculated again for the mean values without four-phonon scattering and with one isotope of each element, but is held at 0.41 W/(m K).", "By the fitted force constants, the lowest optical mode at Γ is 84 cm⁻¹, with 100% of its kinetic energy on F; and the lowest mode of the waves that double the cell, at q = (0, 1/2, 1), is 75 cm⁻¹, with 49% of its kinetic energy on F, 27% on V and 24% on Ti. A mode can be low because its atoms are heavy, so these shares needn't show which atom is held most loosely.", "A separate calculation of its harmonic spectrum, by frozen waves, found no imaginary mode at its own wavevectors."]}, "run_times": {"this_property": ["Drawing of randomly displaced supercells: 2 s on 4 vCPUs (AMD EPYC).", "r²SCAN+U single point, 126 runs (spin-polarised): from 7 s (32 atoms, 12 k-points) to 1.8 min (40 atoms, 18 k-points) on 16 vCPUs, summing to 64 min.", "r²SCAN+U single point, 48 runs (spin-polarised): from 42 s to 2.4 min (both of those: 24 atoms, 18 k-points) on 4 vCPUs (Intel Xeon), summing to 54 min.", "PBEsol+U single point, 2 runs (8 atoms, spin-polarised): 19 s (98 k-points) and 35 s (400 k-points) on 4 vCPUs (Intel Xeon).", "PBEsol+U relaxation, 2 runs (8 atoms, spin-polarised): 11 s (7×7×7 k-mesh, 2 steps) and 16 s (196 k-points, 13 steps) on 16 vCPUs (Intel Xeon).", "PBEsol+U relaxation (8 atoms, 162 k-points, spin-polarised, 2 steps): 19 s on 4 vCPUs (Intel Xeon).", "PBEsol+U single point with band energies (8 atoms, 7×7×7 k-mesh, bands at 174 k-points, spin-polarised): 17 s on 16 vCPUs (Intel Xeon).", "PBEsol+U single point with band energies (8 atoms, 7×7×7 k-mesh, bands at 19 k-points, spin-polarised): 38 s on 4 vCPUs (Intel Xeon).", "PBEsol+U DFPT permittivity and Born charges with their ground state (8 atoms, 6×6×6 k-mesh, further k-points of its own for the field's response, spin-polarised): 49 s on 16 vCPUs (Intel Xeon).", "phono3py and FourPhonon, phonon Boltzmann transport with three-phonon scattering and randomly sampled four-phonon processes, after a fit of force constants to given forces (8 atoms, 1,089 three-phonon q-points): 2.5 min on 16 vCPUs (Intel Xeon).", "Together these used 22 vCPU-hours."]}}